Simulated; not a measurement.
{"material": "amorphous Si₂Y₂O₇ on InGaAs₂", "family": "amorphous insulators on silicon, germanium and other cubic channels", "design": {"channel": "InGaAs2", "host": "Y", "guest": "Si", "share": 0.5, "nitrogen": 0}, "what": "one cell of amorphous Si₂Y₂O₇", "formula": "Y20O70Si20", "method": "Quenched from the melt with the learned potential PET-MAD, which also gave the vibrations, and relaxed with its cell in r²SCAN (our DFT code). The gap with vibrations is from one snapshot, so its difference from the gap at rest is noisy. A gap is at Γ. It passes over one filled level for every 20 anions, and up to as many empty ones that are spread over fewer than ten atoms. The optical permittivity is from r²SCAN in VASP.", "check_against_measurements": {"summary": "This method failed its check, against internal photoemission from one group on 12 channels and photoemission from seven groups on silicon. Between channels, a change in the insulator's conduction edge over the channel's valence edge was 0.68 eV off (root mean square), where 0.5 was allowed and predicting no change gives 0.70. A change of insulator was 0.69 eV off for electrons, against 0.64, and 0.87 for holes, against 0.92. Without silica, both were about twice as far off as predicting no change. Against internal photoemission, the conduction edges of insulators other than silica lay 0.5 eV too low on silicon, on average, and 0.5 eV too high on germanium. Barriers for holes were 0.7 eV too high on average, and Al₂O₃'s and HfO₂'s on silicon 0.9 to 2.3 eV too high. Nine of the alloy channels weren't compared, SiGe among them. The channel's gap, which the barrier for electrons subtracts, is unchecked, as are the density, the permittivity and the bonds.", "properties": {}}, "caveats": ["By our own rule, a cell is partly crystallised if its cations' strongest Bragg peak is over half a perfect crystal's. Glassy ones have 0.15 to 0.4 of it, and some lie between.", "The hybrid's gaps of these glasses can miss those of real films by about 2 eV either way. Silica's is 9.9 eV against a measured 8.9 (Afanas'ev and Stesmans, 2000)."], "quench_ps": 13.8, "partly_crystallised": false, "density_g_cm3": 3.836, "optical_permittivity_zz": 3.024, "gap_ev": {"r2scan": 4.774, "hse06": 5.856, "dielectric_dependent_pbe0": 7.377, "dielectric_dependent_pbe0_with_vibrations": 6.958}, "cations": {"Si": {"anions_around": 4.0, "median_bond_angstrom": 1.632}, "Y": {"anions_around": 6.65, "median_bond_angstrom": 2.306}}, "largest_force_left_ev_angstrom": 0.033, "structure_from_learned_potential": {"lattice_angstrom": [[11.533, 0.0, 0.0], [0.0, 11.533, 0.0], [0.0, 0.0, 11.533]], "sites_fractional": [["O", 0.9383, 0.2305, 0.582], ["Si", 0.0643, 0.0047, 0.3179], ["O", 0.7434, 0.0084, 0.1354], ["O", 0.4577, 0.8376, 0.7963], ["Si", 0.2401, 0.2086, 0.7763], ["O", 0.6992, 0.4713, 0.8098], ["Si", 0.4287, 0.3964, 0.3769], ["O", 0.9044, 0.4342, 0.1151], ["O", 0.2629, 0.4527, 0.0236], ["Y", 0.8765, 0.4609, 0.9031], ["O", 0.3753, 0.6534, 0.9928], ["Y", 0.3774, 0.4747, 0.6666], ["O", 0.8047, 0.0827, 0.9209], ["Y", 0.2671, 0.8934, 0.8032], ["O", 0.8802, 0.8979, 0.4946], ["O", 0.6167, 0.8241, 0.9777], ["O", 0.551, 0.0333, 0.5817], ["Y", 0.6149, 0.4293, 0.9832], ["Si", 0.9787, 0.1956, 0.7091], ["O", 0.6135, 0.3646, 0.1555], ["O", 0.1547, 0.7726, 0.911], ["Si", 0.2049, 0.6249, 0.5484], ["Si", 0.6212, 0.8214, 0.4163], ["O", 0.7203, 0.6873, 0.7429], ["Y", 0.3598, 0.1021, 0.2786], ["O", 0.1183, 0.221, 0.6996], ["O", 0.9208, 0.2627, 0.8194], ["O", 0.0692, 0.443, 0.9064], ["Si", 0.267, 0.9608, 0.4788], ["Y", 0.7609, 0.9817, 0.6291], ["O", 0.7734, 0.3154, 0.3296], ["O", 0.9428, 0.654, 0.9406], ["Y", 0.037, 0.7722, 0.0699], ["O", 0.7021, 0.7743, 0.3116], ["O", 0.7431, 0.5261, 0.2583], ["Y", 0.3383, 0.7226, 0.3374], ["O", 0.165, 0.6888, 0.43], ["Y", 0.7939, 0.7738, 0.8883], ["O", 0.1708, 0.049, 0.2307], ["Y", 0.0309, 0.8249, 0.568], ["O", 0.7465, 0.5662, 0.0304], ["Si", 0.413, 0.0119, 0.0376], ["Y", 0.4159, 0.1681, 0.5907], ["O", 0.5699, 0.4121, 0.3713], ["O", 0.7322, 0.1884, 0.7216], ["O", 0.9269, 0.85, 0.765], ["O", 0.3236, 0.1152, 0.06], ["Y", 0.0879, 0.6237, 0.8176], ["Y", 0.9394, 0.2674, 0.2287], ["O", 0.3013, 0.0853, 0.7668], ["O", 0.5024, 0.7497, 0.4244], ["O", 0.2002, 0.2508, 0.9059], ["O", 0.725, 0.1199, 0.4809], ["Si", 0.6747, 0.5625, 0.7072], ["O", 0.5005, 0.0166, 0.9273], ["O", 0.1257, 0.9502, 0.4435], ["O", 0.5397, 0.5746, 0.6684], ["O", 0.4529, 0.4575, 0.8942], ["O", 0.7472, 0.5082, 0.5925], ["O", 0.0852, 0.0042, 0.9009], ["O", 0.4445, 0.7647, 0.1774], ["O", 0.407, 0.3574, 0.5114], ["O", 0.0057, 0.8881, 0.2589], ["Si", 0.8295, 0.5503, 0.1472], ["O", 0.3339, 0.9202, 0.3619], ["O", 0.945, 0.1195, 0.0956], ["Si", 0.1562, 0.3658, 0.9775], ["Y", 0.1327, 0.1087, 0.0498], ["Si", 0.3421, 0.758, 0.0822], ["O", 0.9282, 0.4328, 0.5048], ["O", 0.4805, 0.0069, 0.1596], ["O", 0.6618, 0.8262, 0.5487], ["O", 0.9915, 0.121, 0.3431], ["O", 0.1181, 0.3037, 0.0982], ["O", 0.9387, 0.5338, 0.7166], ["Si", 0.8899, 0.5429, 0.5844], ["Y", 0.8835, 0.7658, 0.3525], ["Si", 0.0157, 0.9568, 0.7888], ["Y", 0.7736, 0.3004, 0.5266], ["O", 0.1177, 0.9342, 0.6956], ["O", 0.6745, 0.921, 0.7889], ["O", 0.899, 0.8971, 0.0145], ["O", 0.9105, 0.6619, 0.1837], ["O", 0.6004, 0.955, 0.3663], ["O", 0.5029, 0.1583, 0.4034], ["O", 0.7442, 0.3006, 0.941], ["O", 0.0872, 0.3596, 0.3252], ["O", 0.9405, 0.0617, 0.7256], ["Si", 0.7858, 0.2032, 0.8504], ["Si", 0.8468, 0.0274, 0.0466], ["Si", 0.3435, 0.5333, 0.9297], ["Y", 0.4886, 0.7639, 0.6207], ["O", 0.359, 0.5158, 0.3349], ["O", 0.1421, 0.6934, 0.6537], ["O", 0.3304, 0.2958, 0.7173], ["O", 0.27, 0.551, 0.8132], ["O", 0.2826, 0.103, 0.4819], ["O", 0.3576, 0.3048, 0.2893], ["Si", 0.5979, 0.0692, 0.4517], ["Si", 0.5631, 0.9, 0.8694], ["O", 0.3375, 0.888, 0.0146], ["O", 0.3449, 0.6403, 0.5645], ["Si", 0.6738, 0.4016, 0.2736], ["Y", 0.6178, 0.8776, 0.1637], ["Y", 0.0874, 0.3353, 0.5063], ["Y", 0.2243, 0.4251, 0.2271], ["O", 0.9185, 0.6618, 0.5166], ["O", 0.3164, 0.8898, 0.5895], ["O", 0.1875, 0.485, 0.5666], ["O", 0.2247, 0.7257, 0.1548]]}, "structure_after_r2scan": {"lattice_angstrom": [[11.876, -0.136, -0.243], [-0.136, 11.132, 0.034], [-0.243, 0.034, 11.335]], "sites_fractional": [["O", 0.9135, 0.249, 0.6012], ["Si", 0.0753, 0.0247, 0.3304], ["O", 0.7854, 0.9577, 0.1789], ["O", 0.4524, 0.8349, 0.8127], ["Si", 0.2313, 0.2164, 0.7751], ["O", 0.6734, 0.4309, 0.7707], ["Si", 0.4494, 0.3962, 0.3805], ["O", 0.9057, 0.4461, 0.1041], ["O", 0.2583, 0.4688, 0.0189], ["Y", 0.8698, 0.4694, 0.8777], ["O", 0.3809, 0.6637, 0.9881], ["Y", 0.3831, 0.486, 0.6646], ["O", 0.7931, 0.0747, 0.9669], ["Y", 0.2688, 0.8952, 0.8099], ["O", 0.8713, 0.9197, 0.4871], ["O", 0.6193, 0.8221, 0.9933], ["O", 0.5372, 0.0113, 0.591], ["Y", 0.6097, 0.4276, 0.9589], ["Si", 0.9686, 0.2005, 0.7214], ["O", 0.5939, 0.356, 0.1327], ["O", 0.1558, 0.7665, 0.9054], ["Si", 0.2014, 0.599, 0.5204], ["Si", 0.628, 0.8086, 0.4298], ["O", 0.7525, 0.6437, 0.7653], ["Y", 0.3615, 0.11, 0.2844], ["O", 0.1055, 0.223, 0.7032], ["O", 0.9191, 0.2509, 0.8433], ["O", 0.064, 0.448, 0.8915], ["Si", 0.2655, 0.9658, 0.4914], ["Y", 0.7628, 0.9848, 0.6471], ["O", 0.7717, 0.3004, 0.2961], ["O", 0.9507, 0.6492, 0.9288], ["Y", 0.0479, 0.7594, 0.0602], ["O", 0.6909, 0.7586, 0.3185], ["O", 0.7344, 0.5195, 0.2321], ["Y", 0.3484, 0.7209, 0.3446], ["O", 0.186, 0.6155, 0.3776], ["Y", 0.7922, 0.7657, 0.9024], ["O", 0.1773, 0.0732, 0.246], ["Y", 0.0058, 0.8293, 0.5682], ["O", 0.7459, 0.5713, 0.006], ["Si", 0.4185, 0.0231, 0.0432], ["Y", 0.4185, 0.1738, 0.6036], ["O", 0.588, 0.391, 0.3621], ["O", 0.7295, 0.152, 0.7547], ["O", 0.921, 0.844, 0.7666], ["O", 0.3282, 0.1241, 0.065], ["Y", 0.0858, 0.6244, 0.7913], ["Y", 0.9502, 0.288, 0.2175], ["O", 0.2925, 0.0905, 0.777], ["O", 0.5056, 0.7489, 0.439], ["O", 0.1998, 0.261, 0.907], ["O", 0.7082, 0.1237, 0.5037], ["Si", 0.6734, 0.5516, 0.6903], ["O", 0.5075, 0.0219, 0.9364], ["O", 0.1282, 0.9506, 0.4547], ["O", 0.5465, 0.5983, 0.662], ["O", 0.4425, 0.4663, 0.8813], ["O", 0.7427, 0.5143, 0.5681], ["O", 0.0871, 0.0022, 0.9113], ["O", 0.4456, 0.769, 0.1842], ["O", 0.4427, 0.3645, 0.522], ["O", 0.017, 0.9108, 0.2599], ["Si", 0.8243, 0.5566, 0.1316], ["O", 0.3306, 0.9223, 0.3765], ["O", 0.9588, 0.1138, 0.1158], ["Si", 0.1515, 0.3791, 0.9741], ["Y", 0.1402, 0.1181, 0.0567], ["Si", 0.3449, 0.7604, 0.0845], ["O", 0.9155, 0.4341, 0.4705], ["O", 0.4883, 0.0191, 0.1682], ["O", 0.6725, 0.8177, 0.5642], ["O", 0.0126, 0.1447, 0.3721], ["O", 0.1141, 0.317, 0.0961], ["O", 0.9386, 0.5296, 0.6869], ["Si", 0.8832, 0.5474, 0.5534], ["Y", 0.8683, 0.8129, 0.322], ["Si", 0.0172, 0.949, 0.7972], ["Y", 0.7612, 0.3132, 0.4932], ["O", 0.1123, 0.9182, 0.7052], ["O", 0.6646, 0.8997, 0.7934], ["O", 0.9147, 0.8901, 0.0155], ["O", 0.8938, 0.6789, 0.1697], ["O", 0.6069, 0.949, 0.3771], ["O", 0.499, 0.1538, 0.4171], ["O", 0.75, 0.3064, 0.9495], ["O", 0.0902, 0.3716, 0.3215], ["O", 0.9436, 0.0572, 0.7306], ["Si", 0.7867, 0.1907, 0.8782], ["Si", 0.8649, 0.0096, 0.0758], ["Si", 0.3385, 0.5429, 0.922], ["Y", 0.4886, 0.7935, 0.628], ["O", 0.3969, 0.5234, 0.3355], ["O", 0.1206, 0.6764, 0.6009], ["O", 0.3199, 0.3025, 0.711], ["O", 0.266, 0.5656, 0.8012], ["O", 0.2819, 0.1128, 0.4936], ["O", 0.3586, 0.31, 0.3017], ["Si", 0.5888, 0.0602, 0.467], ["Si", 0.562, 0.8964, 0.8824], ["O", 0.3388, 0.8965, 0.0201], ["O", 0.332, 0.6466, 0.5545], ["Si", 0.67, 0.3885, 0.2466], ["Y", 0.6119, 0.877, 0.1776], ["Y", 0.0689, 0.3154, 0.4978], ["Y", 0.2289, 0.4551, 0.2488], ["O", 0.904, 0.6737, 0.4864], ["O", 0.3148, 0.8977, 0.6078], ["O", 0.196, 0.4575, 0.5581], ["O", 0.2321, 0.719, 0.1517]]}, "run_times": ["r²SCAN and HSE06 on the channel's crystal in our DFT code (8 atoms): 279 s on 16 vCPUs (AMD EPYC).", "melt, quench and vibrations of the glass with PET-MAD, 6 runs (110 atoms): 1,613 to 2,934 s each on 4 vCPUs (AMD EPYC).", "r²SCAN relaxation of the glass in our DFT code, 6 runs (110 atoms): 93 to 789 s each on 16 vCPUs (AMD EPYC, Intel Xeon).", "levels of the glass in our DFT code, once with HSE06 and twice with dielectric-dependent PBE0, 6 runs (110 atoms): 239 to 396 s each on 16 vCPUs (AMD EPYC, Intel Xeon).", "melt and quench of the insulator on the channel with PET-MAD, 10 runs (243 atoms): 724 to 1,472 s each on 16 vCPUs (AMD EPYC, Intel Xeon).", "r²SCAN relaxation of the stack in our DFT code, 10 runs (243 atoms): 233 to 810 s each on 16 vCPUs (AMD EPYC, Intel Xeon)."]}